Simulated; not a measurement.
{"formula": "C9H10AgNO3", "space_group": "P2_1", "property": "surface energy and band edges", "of": {"face": "(0 1 0)", "terminations": ["OH2, with N at 0.57 Å, AgC (out of AgCH) at 1.24 Å, CH at 1.70 Å, H at 1.82 Å, O at 2.08 Å, H (out of 3 H) at 2.33 Å and C at 2.49 Å beneath it as cut", "2 H (out of 3 H), with CO at 0.87 Å, H (out of AgCH) at 1.07 Å, C at 1.42 Å, C at 1.51 Å, CH at 2.59 Å, C at 2.68 Å, H at 3.02 Å, C at 3.21 Å, C at 3.34 Å, 3 H at 3.54 Å and O at 3.76 Å beneath it as cut"]}, "method": {"name": "r²SCAN+rVV10 on a slab", "program": "dft"}, "notes": ["The cut isn't flat, but goes round some atoms.", "The cut breaks only hydrogen bonds, 4.7 H···O (1.69 to 1.92 Å) per nm², for the two new faces together.", "The slab's two sides differ, so its energy and stress are their means, and any pair of numbers is in the order of the terminations.", "The slab is bare and stoichiometric. A learned potential (PET-OMat) chose its cut.", "The remaining notes are on the crystal's structure and ground state.", "r²SCAN+rVV10 puts Cu's and Ag's filled d levels too high, so such a compound's gap is typically 0.6 to 1.1 eV too narrow, and can close."], "caution": "Some of these results are doubtful; see the notes after them.", "structure": {"cell": {"a": 7.269, "b": 7.122, "c": 8.883, "beta": 100.73}, "sites": [["Ag", "2a", 0.0484, 0.0006, 0.1224], ["C", "2a", 0.0482, 0.8106, 0.4047], ["C", "2a", 0.0808, 0.4837, 0.2415], ["C", "2a", 0.0921, 0.0711, 0.7686], ["C", "2a", 0.1122, 0.2359, 0.6883], ["C", "2a", 0.2219, 0.7235, 0.4176], ["C", "2a", 0.2392, 0.5596, 0.335], ["C", "2a", 0.3004, 0.3284, 0.7041], ["C", "2a", 0.3576, 0.4417, 0.8531], ["C", "2a", 0.4419, 0.0088, 0.1398], ["O", "2a", 0.3151, 0.8871, 0.0954], ["O", "2a", 0.41, 0.4791, 0.3503], ["O", "2a", 0.4108, 0.1722, 0.1786], ["N", "2a", 0.2272, 0.5984, 0.8589], ["H", "2a", 0.0367, 0.9379, 0.4696], ["H", "2a", 0.0948, 0.3544, 0.1793], ["H", "2a", 0.2146, 0.01, 0.8406], ["H", "2a", 0.2233, 0.6793, 0.7637], ["H", "2a", 0.2772, 0.6843, 0.95], ["H", "2a", 0.303, 0.4231, 0.6077], ["H", "2a", 0.3456, 0.7841, 0.4882], ["H", "2a", 0.3552, 0.3509, 0.952], ["H", "2a", 0.4077, 0.2218, 0.7016], ["H", "2a", 0.4047, 0.3649, 0.2876]], "relaxed_in": "r²SCAN+rVV10", "starting_structure": "a measured one from the Crystallography Open Database", "slab": {"atoms": 144, "thickness_A": 21.4, "surface_cell": {"a": 7.27, "b": 8.88, "gamma": 100.7}}}, "values": {"mean_surface_energy_J_per_m2": null, "ionisation_energy_eV": null, "electron_affinity_eV": null}, "ground_state": {"method": "r²SCAN+rVV10", "program": "dft", "energy_above_hull_meV_per_atom": 184, "magnetic_order": "none"}, "notes_on_the_results": {"notes": ["As cut, the slab has an electric field inside, from a polar cut or from charge that passes between its sides, and it wasn't relaxed. Another termination of this face needn't have one. Such a field tilts a slab's levels, and makes its energy depend on its thickness. So its figures are unreliable, and none is given as a value."], "on_the_method": {"known_error": "None applies, since it gives no value."}}, "run_times": {"this_property": ["The learned potential PET-OMat, first guess at the structure, which DFT may not use (48 atoms): 17 s on 4 vCPUs (Intel Xeon).", "The learned potential PET-OMat, screening and relaxations of candidate slabs, 7 runs: from 10 s (at most 128 atoms) to 11 min (at most 200 atoms, 8 faces) on 16 vCPUs, summing to 31 min.", "r²SCAN+rVV10 relaxation in a fixed cell, 4 runs (9 k-points, cell with vacuum): from 55 s (144 atoms, 8 steps) to 1.9 min (144 atoms, 20 steps) on 16 vCPUs (AMD EPYC), summing to 5.5 min.", "r²SCAN+rVV10 single point, 13 runs: from 7 s (48 atoms, 3×3×3 k-mesh) to 1.7 min (240 atoms, 6 k-points, cell with vacuum) on 16 vCPUs (AMD EPYC), summing to 5.6 min.", "r²SCAN+rVV10 single point with band energies, 3 runs: from 8 s (48 atoms, 18 k-points, bands at 1 k-point) to 52 s (144 atoms, 9 k-points, bands at 16 k-points, cell with vacuum) on 16 vCPUs (AMD EPYC), summing to 1.8 min.", "HSE06 single point with band energies (48 atoms, 18 k-points, bands at 1 k-point): 49 s on 16 vCPUs (AMD EPYC).", "HSE06 single point, 2 runs (96 atoms, 4 k-points, cell with vacuum): 39 to 47 s each on 16 vCPUs (AMD EPYC).", "Together these used 12 vCPU-hours.", "These runs were for 5 cuts of its faces together."]}}